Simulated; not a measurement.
{"formula": "AgCd2InSe4", "space_group": "I-42m", "property": "point defect", "of": {"defect": "interstitial H"}, "method": {"name": "r²SCAN+rVV10 supercell at one k-point, searched from several starting structures in PBEsol, corrected for its size, and set against HSE06's band edges", "program": "VASP 6.6.1, with our DFT code for the band edges and the permittivity, and pydefect 0.10.1 for the correction", "known_error": "Hydrogen's levels were 0.07 eV from measured ones on average in eight semiconductors; formation energies were 0.5 eV off for Schottky and Frenkel pairs, nearly all in halides, and a like calculation of neutral oxygen vacancies was 0.8 eV off."}, "notes": ["Charges from +1 to −1 were calculated, in a supercell of 48 atoms whose images lie 11.4 Å apart. There, at one mean-value k-point, away from Γ, VASP relaxed nine defect structures with PBEsol, and then, with r²SCAN+rVV10, the best at each charge that the defect held. A relaxation stops, often at its first step in the second functional, once it is predicted to gain under 4 meV more in the first or 8 meV in the second, and that gain is counted. One that runs out of steps may have up to 50 meV left. The size correction (after Kumagai and Oba) uses a static permittivity of 10.4 to 10.6 by axis.", "H₂ is taken as no richer than at 1000 K and 1 bar, and all else is at 0 K.", "Only its likeliest places were calculated, so a lower one may have been missed. Only the nearest neighbours are listed, so longer bonds may be left out.", "The remaining notes are on the crystal's structure and ground state.", "r²SCAN+rVV10 puts Cu's and Ag's filled d levels too high, so such a compound's gap is typically 0.6 to 1.1 eV too narrow, and can close."], "values": {"host_band_gap_eV": 1.19, "stable_charges": [1, 0], "transition_levels": [{"charges": "+1/0", "above_valence_band_eV": 1.18, "below_conduction_band_eV": 0.01, "kind": "shallow donor"}], "formation_energy_with_fermi_level_at_valence_band_top_eV": {"+1": 0.62, "0": 1.8, "-1": 3.29}, "formation_energy_with_fermi_level_in_mid_gap_eV": 1.22, "growth_for_these_energies": {"favours_the_defect": "most", "chemical_potentials_from_elements_at_0_K_eV": {"H": -0.71}, "in_equilibrium_with": ["H₂ gas at 1000 K and 1 bar"]}}, "structure": {"cell": {"a": 6.115, "c": 11.978}, "sites": [["Ag", "2a", 0, 0, 0], ["Cd", "4d", 0, 0.5, 0.25], ["In", "2b", 0, 0, 0.5], ["Se", "8i", 0.2468, 0.2468, 0.3769]], "relaxed_in": "r²SCAN+rVV10", "starting_structure": "a calculated one from the Alexandria database"}, "ground_state": {"method": "r²SCAN+rVV10", "program": "our DFT code", "energy_above_hull_meV_per_atom": 1, "magnetic_order": "none"}, "notes_on_the_results": {"notes": ["Aligned by the mean electrostatic potential, HSE06's valence-band top lies 0.32 eV below r²SCAN+rVV10's, and its conduction-band bottom 0.24 eV above r²SCAN+rVV10's, whose gap is 0.63 eV with the supercell's settings. Unless it is said below, a deep level stays put while those edges move, so its depth changes by that edge's shift.", "The level (+1/0) is shallow: no deeper state of its electron was found by a search that began in PBEsol, and a hydrogen-like model with a calculated band mass of 0.1 free-electron masses binds it by roughly 0.013 eV. No negative state was found to be stable in the gap (though the crossing (+1/−1) lies only 0.14 eV inside the conduction band).", "At a charge of +1, it has 1 Se at 1.53 Å.", "At a charge of −1 it or the atoms near it can rearrange, but the best such structure that was found misses being stable by 0.29 eV where it comes nearest: it has 1 In at 1.88 Å and 1 Ag at 2.18 Å."]}, "run_times": {"this_property": ["Our DFT code, r²SCAN single point, 2 runs (8 atoms): 6 s (75 k-points) and 12 s (200 k-points) on 4 vCPUs (Intel Xeon 6975P-C).", "Our DFT code, r²SCAN single point with band energies, 3 runs (8 atoms): from 8 s (75 k-points, bands at 4 k-points) to 14 s (5×5×5 k-mesh, bands at 70 k-points) on 4 vCPUs, summing to 31 s.", "Our DFT code, HSE06 single point (8 atoms, 75 k-points): 36 s on 16 vCPUs (AMD EPYC).", "Our DFT code, r²SCAN DFPT Γ-point phonons, permittivity and Born charges with their ground state (8 atoms, 200 k-points, further k-points of its own for the field's response): 4.3 min on 4 vCPUs (Intel Xeon 6975P-C).", "pydefect, finite-size charge corrections, 9 runs: 2 s each on 4 vCPUs (Intel Xeon), summing to 18 s.", "Its runs, timed or not, include those on the perfect crystal, and any on an element, but not those behind its hull of competing phases."]}}